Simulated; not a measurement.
{"formula": "Cu4O3", "space_group": "I4_1/amd", "property": "each d shell's own U and V, and the gap and moments with them", "method": {"name": "linear response for U and V in r²SCAN, starting from the crystal as relaxed in r²SCAN", "program": "dft", "settings": {"element": "Cu"}, "run_in": "r²SCAN+U+V", "as_run": ["The DFT code calculated U and V by linear response in r²SCAN, from small finite shifts of the levels, in the ground state's magnetic order and with no atom moved, and repeated that until they were self-consistent."], "by_quantity": ["band gap, spin moment of Cu: r²SCAN with its own U and V"], "in_general": "U, the repulsion within a d shell, and V, that with the ligands' p shells, come from their occupations' response to shifted levels, self-consistently in r²SCAN, on the ground state's structure and magnetic order. A U belongs to its functional and orbitals, here the 2+ ions'. Gaps missed measured ones by 0.4 eV on average in chlorides, bromides and chalcogenides, and 1 in oxides. MnF₂'s is over 3 eV too narrow. The DFT code calculates the states, their responses and each U and V. Our own scripts take means, gaps and orbitals' shares from its outputs, and the middle of any V that it gives only as a range.", "caveats": ["U and V are calculated, but the orbitals on which they act were chosen here partly for giving gaps nearer to some measured ones, perhaps including this crystal's."]}, "notes": ["The DFT code calculated U and V by linear response in r²SCAN, from small finite shifts of the levels, in the ground state's magnetic order and with no atom moved, and repeated that until they were self-consistent."], "values": {"mean_U_by_linear_response_in_r²SCAN_in_eV": 7.43, "mean_V_to_the_ligands_by_linear_response_in_r²SCAN_in_eV": 1.01, "band_gap_by_r²SCAN+U+V_in_eV": 1.7, "band_gap_by_r²SCAN+U_with_its_own_U_and_no_V_in_eV": 1.71, "largest_moment_of_an_atom_by_r²SCAN+U+V_in_μB": 0.72}, "structure": {"origin_choice": 2, "cell": {"a": 5.799, "c": 9.846}, "sites": [["Cu", "8c", 0, 0, 0], ["Cu", "8d", 0, 0, 0.5], ["O", "4a", 0, 0.75, 0.125], ["O", "8e", 0, 0.25, 0.1366]], "relaxed_in": "r²SCAN", "starting_structure": "a measured one from the Crystallography Open Database"}, "notes_on_the_results": {"notes": ["U: Cu1 7.43 eV. V: Cu–O 1.04 eV at 1.90 Å and 0.98 eV at 1.98 Å, with 0.99 eV at lengths between.", "The d shell is full on Cu2, which gets no U, since a full shell barely responds. Where the same element also has open shells, the full ones' bonds keep a V, of 0.44 eV.", "Raising the d levels of one Cu atom drives electrons out of its shell at 0.0775 per eV with the potential held, and at 0.0503 once the other electrons have responded. U is roughly the difference of those two rates' reciprocals.", "Occupations of the natural d orbitals, out of 1: Cu1, 9.21 electrons, majority 1.00 × 4, 0.98 and minority 1.00 × 3, 0.97, 0.29; Cu2, 9.52 electrons, 0.99 × 4, 0.82 of each spin.", "Band gap: U and V give 1.70 eV, the same U alone gives 1.71 eV, and plain r²SCAN gives 0.60 eV.", "Moments within atomic spheres, with U and V, with the same U alone and with neither, in turn: Cu1 0.72, 0.75 and 0.57 μB.", "Within 0.3 eV of the k-mesh's band edges, the valence band is 69% Cu d, 16% O p and 15% other orbitals, and the conduction band 54% Cu d, 7% O p and 39% other orbitals. Here d is counted on the 2+ ions' orbitals, and the other orbitals are all the rest, such as s bands and the other cations' empty shells."]}, "run_times": {"this_calculation": ["r²SCAN+U+V self-consistent Hubbard parameters by finite-difference linear response in the cell and a supercell, with ground states and bands (224 atoms, 1 k-point, spin-polarised): 64 min on 60 vCPUs (AMD EPYC)."]}}